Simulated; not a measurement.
{"material": "amorphous SiO₂/largely crystalline HfO₂ with an oxide layer of 50% Bi and 50% Ca", "family": "dipole layers between amorphous silica and largely crystalline hafnia", "design": {"dopant": "Ca", "codopant": "Bi", "share": 50}, "added_cations_1e14_per_cm2": {"Bi": 3.63, "Ca": 3.63}, "method": "Learned potentials made this structure. NEP89 quenched the two films, and PET-MAD relaxed them, and then, with every mass set to 25 u, melted the middle of the stack at 5000 K, held it at 3200 K for 4.5 ps, cooled it to 1400 K in 9 ps and then to 100 K, and relaxed it. r²SCAN at 500 eV (PAW, Γ point, dipole correction) then relaxed it for up to 12 steps, towards 0.12 eV/Å. Atoms tagged 0 stayed where the potentials put them, and those tagged 2 moved as one body. The undoped stacks' and crystalline oxides' values were calculated beforehand in the DFT code, with the same PAW files. A threshold shift is the vacuum step of a blank, which is the same stack with a layer of HfO₂, less this stack's.", "check_against_measurements": "This method missed its check: for six elements, differences between mean shifts were 0.32 V off, where 0.25 was allowed and predicting no change gives 0.44. That supports a large change's direction, and not its size. The other quantities are unchecked. No measured shift was compared for Bi. No measured shift was compared for Ca.", "limits": "There is no silicon channel, gate metal or fixed charge, and the layer was put at the interface by hand. The potentials have no explicit long-range electrostatics. PET-MAD's energies favour large dipoles more than r²SCAN's do, so it probably exaggerates differences between layers. The slab's free faces can set its gap. The melt's height is fixed by an assumed volume for each oxide, which the added thickness mostly repeats.", "note": "This is one small glass. Its step scatters from glass to glass by 0.6 to 1.2 V, depending on the layer, so only the mean of many is a prediction. A state's shares are as the DFT code divides it among the atoms, and another division would give other shares.", "zero_of_the_shifts": "The blank only adds HfO₂ to HfO₂, which should shift nothing, yet its vacuum step lies 0.26 ± 0.05 V from that of the stack with no layer, for an unknown cause. So the zero of these shifts is unsure by about that much, and those from the blank were mostly more negative than the measured ones.", "threshold_shift_of_all_cells_V": {"mean": -0.897, "standard_error": 0.081, "cells": 127, "mean_from_the_stack_with_no_layer": -0.626}, "r2SCAN": {"vacuum_step_hafnia_less_silica_eV": -0.634, "slab_gap_eV": 3.873, "highest_filled_state_shares": {"O": 0.94, "Si": 0.04, "Hf": 0.01, "Ca": 0.01, "Bi": 0.01}, "lowest_empty_state_shares": {"O": 0.44, "Si": 0.01, "Hf": 0.04, "Ca": 0.01, "Bi": 0.49}, "threshold_shift_V": 0.18, "largest_force_left_eV_per_angstrom": 0.096, "dopants": {"Bi": {"effective_coordination_number": 4.03, "oxygen_bond_angstrom": 2.254, "share_of_its_oxygens_on_Si": 0.36, "share_of_its_oxygens_on_Hf": 0.71}, "Ca": {"effective_coordination_number": 4.45, "oxygen_bond_angstrom": 2.29, "share_of_its_oxygens_on_Si": 0.56, "share_of_its_oxygens_on_Hf": 0.5}}, "Si_O_Si_bridges": 41, "oxygens_on_one_Si": 14, "O_O_bonds": 0}, "structure_from_the_learned_potentials": {"cell_angstrom": [10.5, 10.5, 29.0], "elements": "O O Si Si Si O O O Si O O Si O O Si O Si O Si Si O O O O O Si O Si O O O O Si O Si Si O O Si O O O O Si O O O O O O Si O O Si O O O O O O Si O Si O Si Si O O O Si Si O O O O O O O Hf O O Hf O Hf O Hf Hf O Hf O Hf Hf O O Hf O O O Hf O O O O O O Hf O O Hf O O Hf O O Hf O Hf O Hf O Hf Hf Hf O Hf O Hf O O O Hf O O O O O O O O O Hf O O Hf O O O O O O O Ca O Ca Bi O Bi Bi Ca Ca Bi O", "tags": "111000111001100110111010000111100000001000100111101011110011111010111000221111211121221112211211222122211221112111112111122122111212121122111112111111111111111111", "positions_angstrom": [[4.324, 9.607, 10.433], [9.642, 0.62, 10.543], [1.084, 6.949, 10.888], [5.177, 0.056, 6.762], [10.236, 8.836, 7.148], [8.065, 0.122, 8.461], [2.597, 1.469, 14.468], [1.905, 0.076, 10.375], [5.656, 2.491, 11.598], [1.141, 4.42, 7.541], [4.697, 5.555, 5.581], [1.289, 2.146, 13.672], [6.841, 2.759, 12.608], [2.021, 5.082, 5.176], [1.091, 3.98, 5.975], [2.158, 8.108, 10.892], [6.509, 5.572, 14.563], [6.965, 6.523, 6.724], [9.043, 10.006, 9.568], [4.899, 4.788, 9.475], [1.077, 6.164, 9.433], [5.476, 10.496, 8.325], [8.214, 6.743, 9.147], [4.266, 1.364, 6.363], [8.49, 2.088, 6.732], [3.159, 6.142, 5.707], [2.283, 10.496, 5.391], [4.916, 0.445, 9.744], [1.401, 5.867, 12.02], [1.313, 2.626, 9.867], [5.303, 6.068, 10.412], [9.384, 10.019, 6.352], [2.674, 8.983, 5.905], [4.204, 9.258, 6.482], [2.622, 1.268, 6.375], [8.585, 3.684, 6.388], [8.774, 4.814, 7.569], [2.877, 6.382, 7.294], [2.212, 1.413, 9.5], [6.706, 0.15, 6.155], [2.934, 7.616, 5.023], [1.292, 8.655, 6.736], [0.024, 2.609, 14.611], [8.154, 0.487, 6.883], [1.854, 2.555, 5.796], [8.145, 8.997, 10.48], [3.278, 4.79, 9.256], [0.612, 7.657, 14.69], [5.425, 3.569, 10.42], [9.471, 7.399, 6.955], [4.172, 2.018, 14.204], [7.084, 4.106, 5.797], [7.573, 6.657, 11.651], [9.728, 1.171, 12.049], [5.99, 1.029, 10.851], [5.336, 7.891, 12.417], [10.009, 3.853, 5.542], [5.543, 4.683, 7.945], [3.177, 9.801, 12.698], [10.024, 7.342, 11.081], [8.486, 7.416, 10.584], [5.77, 5.424, 13.07], [2.848, 9.54, 11.168], [2.164, 1.002, 7.935], [5.94, 6.557, 11.866], [2.068, 5.464, 8.357], [0.753, 0.991, 12.656], [3.835, 1.632, 9.674], [4.348, 2.197, 12.566], [8.352, 6.4, 7.587], [6.032, 5.204, 6.471], [10.206, 9.215, 8.728], [9.273, 3.199, 22.332], [1.767, 10.06, 21.714], [9.721, 3.171, 18.521], [7.848, 3.893, 20.353], [0.279, 10.334, 15.411], [9.516, 5.33, 16.884], [3.21, 8.46, 22.162], [2.718, 8.082, 20.235], [7.351, 6.69, 21.463], [0.446, 6.534, 16.379], [9.852, 8.544, 23.977], [5.741, 3.831, 20.695], [1.798, 1.465, 23.638], [2.979, 1.424, 21.976], [6.46, 1.227, 16.669], [4.865, 5.638, 21.105], [8.323, 2.651, 13.912], [4.027, 3.242, 22.128], [8.584, 1.281, 22.128], [0.509, 10.413, 19.885], [7.042, 9.378, 16.522], [6.708, 4.616, 22.873], [5.831, 10.188, 20.965], [2.041, 3.078, 18.011], [9.664, 6.894, 22.091], [7.11, 7.607, 23.904], [5.835, 6.48, 22.952], [4.097, 3.528, 14.832], [9.778, 10.035, 21.837], [1.403, 3.416, 21.839], [1.879, 8.512, 23.792], [6.864, 1.631, 20.899], [4.525, 2.854, 19.557], [0.524, 6.786, 23.552], [1.621, 6.675, 21.854], [1.956, 1.67, 20.224], [8.299, 9.015, 18.234], [2.188, 5.056, 20.054], [1.79, 4.891, 23.862], [3.373, 1.503, 18.623], [1.819, 0.043, 18.286], [9.477, 2.794, 12.148], [8.168, 1.925, 19.18], [4.538, 1.87, 17.017], [8.618, 5.103, 22.093], [6.228, 5.113, 19.031], [0.921, 3.527, 19.72], [8.637, 0.619, 13.098], [0.995, 6.874, 19.883], [2.921, 5.036, 22.153], [0.41, 3.248, 23.533], [5.315, 5.739, 15.74], [8.28, 8.403, 22.498], [9.794, 1.283, 23.82], [5.708, 7.829, 16.21], [10.03, 5.304, 19.905], [7.539, 4.339, 14.715], [7.277, 10.197, 22.496], [6.114, 6.981, 19.766], [9.814, 5.074, 23.873], [9.46, 0.273, 18.389], [5.294, 8.251, 21.715], [7.199, 8.929, 20.067], [5.187, 7.693, 18.15], [3.84, 6.627, 23.214], [4.206, 10.384, 22.4], [4.362, 0.033, 19.626], [9.787, 1.551, 20.504], [8.368, 4.904, 18.472], [6.969, 0.436, 18.434], [10.299, 8.541, 19.575], [0.586, 10.133, 23.426], [7.239, 2.935, 17.713], [8.23, 1.544, 15.665], [7.874, 6.965, 18.582], [1.82, 3.484, 12.934], [5.367, 1.032, 14.692], [1.574, 6.968, 17.939], [9.562, 8.174, 16.808], [5.497, 9.968, 12.718], [7.119, 7.069, 14.812], [0.42, 4.053, 11.046], [9.332, 8.909, 14.815], [2.07, 5.292, 15.623], [2.862, 5.218, 13.593], [3.751, 4.302, 16.856], [3.175, 8.7, 18.134], [2.267, 9.473, 14.642], [10.418, 1.551, 16.583], [4.03, 8.678, 15.828]]}, "structure_after_r2SCAN": {"cell_angstrom": [10.5, 10.5, 29.0], "elements": "O O Si Si Si O O O Si O O Si O O Si O Si O Si Si O O O O O Si O Si O O O O Si O Si Si O O Si O O O O Si O O O O O O Si O O Si O O O O O O Si O Si O Si Si O O O Si Si O O O O O O O Hf O O Hf O Hf O Hf Hf O Hf O Hf Hf O O Hf O O O Hf O O O O O O Hf O O Hf O O Hf O O Hf O Hf O Hf O Hf Hf Hf O Hf O Hf O O O Hf O O O O O O O O O Hf O O Hf O O O O O O O Ca O Ca Bi O Bi Bi Ca Ca Bi O", "tags": "111000111001100110111010000111100000001000100111101011110011111010111000221111211121221112211211222122211221112111112111122122111212121122111112111111111111111111", "positions_angstrom": [[4.271, 9.616, 10.408], [9.596, 0.62, 10.521], [1.061, 6.934, 10.853], [5.177, 0.056, 6.762], [10.236, 8.836, 7.148], [8.065, 0.122, 8.461], [2.422, 1.401, 14.437], [1.859, 0.096, 10.363], [5.544, 2.468, 11.59], [1.141, 4.42, 7.541], [4.697, 5.555, 5.581], [1.127, 2.122, 13.672], [6.684, 2.711, 12.654], [2.021, 5.082, 5.176], [1.091, 3.98, 5.975], [2.122, 8.102, 10.807], [6.357, 5.511, 14.524], [6.965, 6.523, 6.724], [9.028, 9.987, 9.56], [4.889, 4.79, 9.464], [1.046, 6.162, 9.396], [5.476, 10.496, 8.325], [8.197, 6.725, 9.145], [4.266, 1.364, 6.363], [8.49, 2.088, 6.732], [3.159, 6.142, 5.707], [2.283, 10.496, 5.391], [4.881, 0.449, 9.728], [1.388, 5.853, 11.976], [1.282, 2.655, 9.841], [5.324, 6.082, 10.359], [9.384, 10.019, 6.352], [2.674, 8.983, 5.905], [4.204, 9.258, 6.482], [2.622, 1.268, 6.375], [8.585, 3.684, 6.388], [8.774, 4.814, 7.569], [2.877, 6.382, 7.294], [2.179, 1.434, 9.497], [6.706, 0.15, 6.155], [2.934, 7.616, 5.023], [1.292, 8.655, 6.736], [-0.144, 2.547, 14.619], [8.154, 0.487, 6.883], [1.854, 2.555, 5.796], [8.127, 8.975, 10.463], [3.27, 4.801, 9.257], [0.352, 7.509, 14.591], [5.373, 3.572, 10.428], [9.471, 7.399, 6.955], [3.983, 1.947, 14.14], [7.084, 4.106, 5.797], [7.564, 6.636, 11.655], [9.597, 1.16, 12.028], [5.945, 1.027, 10.838], [5.321, 7.885, 12.364], [10.009, 3.853, 5.542], [5.543, 4.683, 7.945], [3.1, 9.753, 12.67], [10.007, 7.336, 11.065], [8.468, 7.397, 10.58], [5.688, 5.393, 13.0], [2.792, 9.532, 11.129], [2.164, 1.002, 7.935], [5.921, 6.543, 11.831], [2.068, 5.464, 8.357], [0.616, 0.983, 12.633], [3.803, 1.638, 9.666], [4.204, 2.135, 12.509], [8.352, 6.4, 7.587], [6.032, 5.204, 6.471], [10.206, 9.215, 8.728], [8.957, 3.044, 22.234], [1.451, 9.905, 21.615], [9.442, 3.015, 18.414], [7.542, 3.732, 20.246], [0.021, 10.184, 15.293], [9.264, 5.208, 16.831], [2.894, 8.305, 22.063], [2.386, 7.936, 20.14], [7.035, 6.548, 21.364], [0.186, 6.387, 16.279], [9.536, 8.388, 23.878], [5.432, 3.67, 20.608], [1.482, 1.31, 23.54], [2.663, 1.268, 21.877], [6.207, 1.147, 16.575], [4.545, 5.482, 21.008], [8.195, 2.609, 13.914], [3.711, 3.087, 22.029], [8.268, 1.125, 22.029], [0.202, 10.252, 19.805], [6.772, 9.259, 16.429], [6.392, 4.461, 22.774], [5.521, 10.039, 20.874], [1.771, 2.927, 17.905], [9.348, 6.738, 21.992], [6.794, 7.451, 23.805], [5.519, 6.325, 22.853], [3.931, 3.447, 14.788], [9.462, 9.88, 21.738], [1.087, 3.26, 21.74], [1.563, 8.356, 23.693], [6.551, 1.475, 20.794], [4.21, 2.656, 19.506], [0.208, 6.631, 23.453], [1.305, 6.52, 21.755], [1.654, 1.514, 20.114], [8.025, 8.851, 18.137], [1.875, 4.904, 19.934], [1.474, 4.735, 23.763], [3.074, 1.328, 18.523], [1.507, -0.107, 18.176], [9.336, 2.782, 12.124], [7.876, 1.794, 19.088], [4.267, 1.813, 16.951], [8.302, 4.948, 21.994], [5.902, 4.954, 18.937], [0.619, 3.371, 19.623], [8.495, 0.584, 13.046], [0.677, 6.712, 19.788], [2.605, 4.881, 22.054], [0.094, 3.093, 23.434], [5.105, 5.65, 15.638], [7.964, 8.248, 22.4], [9.478, 1.128, 23.721], [5.434, 7.723, 16.132], [9.715, 5.142, 19.839], [7.393, 4.287, 14.709], [6.961, 10.041, 22.397], [5.795, 6.822, 19.675], [9.498, 4.919, 23.774], [9.172, 0.114, 18.32], [4.978, 8.096, 21.616], [6.863, 8.789, 19.947], [4.882, 7.536, 18.05], [3.524, 6.471, 23.115], [3.89, 10.229, 22.301], [4.05, -0.156, 19.505], [9.491, 1.409, 20.417], [8.063, 4.76, 18.366], [6.683, 0.335, 18.318], [9.98, 8.386, 19.494], [0.27, 9.978, 23.327], [6.953, 2.836, 17.623], [8.0, 1.444, 15.607], [7.567, 6.81, 18.494], [1.663, 3.471, 12.961], [5.16, 0.945, 14.637], [1.26, 6.84, 17.854], [9.279, 8.03, 16.706], [5.432, 9.96, 12.694], [6.962, 6.998, 14.798], [0.338, 4.035, 11.063], [9.061, 8.757, 14.71], [1.843, 5.16, 15.593], [2.756, 5.175, 13.633], [3.524, 4.134, 16.866], [2.872, 8.54, 18.054], [2.004, 9.345, 14.512], [10.198, 1.342, 16.542], [3.753, 8.558, 15.731]]}, "run_times": ["melt and quench of 2 cells with the learned potential PET-MAD, 64 runs (162 atoms): 3,067 to 6,773 s each on 4 vCPUs (AMD EPYC, Intel Xeon).", "r²SCAN relaxation, 128 runs (162 atoms): 112 to 903 s each on 16 vCPUs (AMD EPYC, Intel Xeon).", "HSE06 single point, 4 runs (162 atoms): 463 to 796 s each on 16 vCPUs (AMD EPYC)."]}